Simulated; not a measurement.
{"formula": "Ba2Au6ZnGa", "space_group": "R-3m", "property": "plasma frequency and Fermi velocity", "method": {"name": "r²SCAN", "program": "Our DFT code and BoltzTraP2 26.3.1", "known_error": "In our tests on 28 metals, its plasma frequencies missed the measured ones by 13% in the median and were mostly too high, most of all in the magnets Fe and FeSn, at 1.7 and 2.6 times the measured."}, "notes": ["BoltzTraP2 interpolated the bands from 264 irreducible k-points. The sums over the Fermi surface are at 300 K, without spin–orbit coupling. The plasma frequency is Drude's, unscreened. All electrons are taken to have one mean free path λ, which isn't calculated. Correlations that make electrons heavier are left out."], "structure": {"cell": {"a": 6.894, "c": 17.757}, "sites": [["Ba", "6c", 0, 0, 0.2826], ["Au", "18h", 0.1391, 0.8609, 0.1105], ["Zn", "3a", 0, 0, 0], ["Ga", "3b", 0, 0, 0.5]], "relaxed_in": "r²SCAN", "starting_structure": "a calculated one from the Alexandria database"}, "values": {"plasma_frequency_eV": 3.9, "rms_fermi_velocity_1e5_m_per_s": 6.24, "resistivity_times_mean_free_path_1e-16_ohm_m2": 21.4, "lowest_plasma_frequency_eV": 3.33, "highest_plasma_frequency_eV": 4.15, "resistivity_times_mean_free_path_along_best_axis_1e-16_ohm_m2": 19.0, "resistivity_times_mean_free_path_along_worst_axis_1e-16_ohm_m2": 28.8}, "ground_state": {"method": "r²SCAN", "program": "our DFT code", "energy_above_hull_meV_per_atom": 51, "magnetic_order": "none"}, "repeats": [{"of": "a sum over the Fermi surface", "report": ["Fermi surface at 300 K, on the structure that our DFT code relaxed, by BoltzTraP2 on VASP's bands in r²SCAN without spin–orbit coupling.", "The plasma frequency is 4.15 eV in the ab plane and 3.35 along c, with a root mean square of 3.90. The root-mean-square velocity is 6.25 × 10⁵ m/s. On its own k-mesh and at 300 K, this sum has 0.36 states per eV and atom at the Fermi level.", "With one mean free path for all electrons, the resistivity times that path is 19.1 × 10⁻¹⁶ Ω m² in the ab plane and 28.7 along c, with a harmonic mean of 21.5.", "Each run chooses its own uniform k-mesh, which here has 2,646 points, so part of any difference from another run may be the mesh's."], "run_times": {"this_calculation": ["BoltzTraP2, band interpolation and Boltzmann transport, 3 runs (10 atoms, 5 bands): from 4 s (111 irreducible k-points) to 5 s (264 irreducible k-points) on 4 vCPUs (AMD EPYC), summing to 14 s."]}}], "notes_on_the_results": {"notes": ["The plasma frequency is 4.15 eV in the ab plane and 3.33 along c, with a root mean square of 3.90. On their own k-mesh, these sums have 0.36 states per eV and atom at the Fermi level.", "The resistivity times λ is 19.0 × 10⁻¹⁶ Ω m² in the ab plane and 28.8 along c, with a harmonic mean of 21.4."]}, "run_times": {"this_property": ["Our DFT code, r²SCAN single point with band energies (10 atoms, 6×6×6 k-mesh, bands at 44 k-points): 26 s on 4 vCPUs (AMD EPYC).", "Our DFT code, r²SCAN single point with band energies, 4 runs (10 atoms, 6×6×6 k-mesh): from 13 s (bands at 111 k-points) to 33 s (bands at 320 k-points) on 16 vCPUs (AMD EPYC), summing to 85 s.", "BoltzTraP2, band interpolation and Boltzmann transport, 3 runs (10 atoms, 5 bands): from 4 s (44 irreducible k-points) to 4 s (264 irreducible k-points) on 4 vCPUs (AMD EPYC), summing to 12 s.", "Together these used 25 vCPU-minutes."]}}